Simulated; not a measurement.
{"formula": "TlInTe2", "space_group": "I4/mcm", "property": "sound speeds, the Debye temperature, and rough estimates of the thermal conductivity", "method": {"name": "Christoffel's equation for sound, starting from the crystal as relaxed in revTPSS", "program": "VASP 6.6.1", "run_in": "revTPSS", "by_quantity": ["Debye temperature, longitudinal speed of sound, transverse speed of sound: revTPSS, from the elastic constants"], "in_general": "The elastic constants, from strained cells in the ground state's own method, give the speeds and the Debye temperature. Cahill's model gives the conductivity of a glass, and Slack's formula a rough one for the crystal, with no scattering calculated and the anharmonicity guessed from Poisson's ratio. In our test on 51 measured crystals, with r²SCAN's elastic constants, Slack's was typically off by a factor of 2.6, either way. The ground state's own program gives the stresses. Our own scripts fit the elastic constants to them, and apply the published formulas."}, "values": {"longitudinal_sound_speed_of_a_polycrystal_in_km/s": 2.5, "shear_sound_speed_of_a_polycrystal_in_km/s": 1.49, "Debye_mean_of_the_sound_speeds_in_km/s": 1.64, "highest_sound_speed_in_any_direction_in_km/s": 2.87, "lowest_sound_speed_in_any_direction_in_km/s": 1.28, "acoustic_impedance_of_a_polycrystal_in_MRayl": 18.5, "Debye_temperature_from_the_elastic_constants_in_K": 154, "least_lattice_thermal_conductivity_at_300_K_by_Cahill's_model_in_W/(m_K)": 0.3, "lattice_thermal_conductivity_at_300_K_by_Slack's_formula_in_W/(m_K)": 2.4}, "structure": {"cell": {"a": 8.467, "c": 7.176}, "sites": [["Tl", "4a", 0, 0, 0.25], ["In", "4b", 0, 0.5, 0.25], ["Te", "8h", 0.1833, 0.6833, 0]], "relaxed_in": "revTPSS", "starting_structure": "a measured one from the Crystallography Open Database"}, "notes_on_the_results": {"notes": ["Sound, from the elastic constants by VASP's revTPSS: in a polycrystal 2.50 km/s lengthwise and 1.49 in shear, from a bulk modulus of 24.2 GPa, a shear modulus of 16.5 GPa and a density of 7.42 g/cm³. Its acoustic impedance is 18.5 MRayl.", "The three waves' speeds in km/s are 2.28, 1.57 and 1.43 along a; 2.87, 1.57 and 1.57 along c. Over all directions they range from 1.28 to 2.87.", "Debye temperature: 154 K, from a mean speed of 1.64 km/s, which is over the single crystal's directions and weights the slowest waves most.", "Cahill's model gives 0.30 W/(m K) at 300 K for the conductivity that its lattice would have as a glass, which is roughly the least that it could have.", "Slack's formula gives 2.4 W/(m K) at 300 K, for 8 atoms in the primitive cell and a Grüneisen parameter of 1.38, which is only guessed from Poisson's ratio, 0.22. No scattering of phonons was calculated."]}, "run_times": {"this_calculation": ["The learned potential PET-OMat, finite-difference Hessian to precondition DFT's relaxation, 5 runs (8 atoms): 14 to 16 s each on 4 vCPUs (AMD EPYC), summing to 74 s.", "VASP, revTPSS relaxation in a fixed cell for the elastic constants, 5 runs (8 atoms, 192 k-points): from 1.9 min (1 step) to 9.7 min (3 steps) on 16 vCPUs (AMD EPYC), summing to 30 min.", "Together these used 8.2 vCPU-hours."]}}